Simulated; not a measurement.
{"formula": "FeSi", "space_group": "Pm-3m", "property": "Seebeck coefficient against doping and temperature", "of": {"carriers": "holes"}, "method": {"name": "Boltzmann equation at a constant relaxation time, on HSE06's bands with spin–orbit coupling, as our own script fitted them to its levels and r²SCAN's", "program": "The DFT code and BoltzTraP2 26.3.1", "known_error": "In our tests on five undoped semimetals at 300 K, it had the wrong sign in two, and missed the measured coefficients by 8 to 79 μV/K, while it gave another, Fe₂VAl, a false gap of about 1 eV. In later tests with the DFT code on ScAs and WSi₂, whose bands overlap by over 1 eV, it had the right signs, and missed their small coefficients by up to 7 μV/K. Our only test on a doped crystal whose bands overlap by over 0.1 eV in r²SCAN was Cu₃SbSe₄, which is really a semiconductor, and there it missed measured coefficients by up to 370 μV/K."}, "notes": ["BoltzTraP2 interpolated the bands from 598 k-points that symmetry leaves distinct, and misses further points near the edges by about 15 meV.", "Each mass is that of one parabolic band with as many holes and the same conductivity or Seebeck coefficient. Those are of the holes alone, and count the undoped crystal's own among them.", "While one sign of carrier conducts, the coefficient depends on how the relaxation time changes with energy, and not on its length. The second set of values has scattering in proportion to the density of states, which in doped crystals missed measurements by more, nearly always falling short, and sometimes had the wrong sign. Among undoped semimetals it had the measured sign in CoSi, NbP, NbAs, TaAs and ScAs, but on r²SCAN's bands not in Fe₂VAl.", "Doping only moves the Fermi level in the static crystal's bands, which is crude at 10²¹ per cm³. Phonon drag and polarons are left out, and whether the crystal can be so doped or so heated isn't calculated.", "The remaining notes are on the crystal's structure and ground state.", "r²SCAN puts the magnetic metals Cr, Fe and Co too low in energy beside many of their compounds, so one that has been made can seem unstable, most of all where that element is among its competing phases."], "caution": "Some of these results are doubtful; see the notes after them.", "structure": {"cell": {"a": 2.727}, "sites": [["Fe", "1a", 0, 0, 0], ["Si", "1b", 0.5, 0.5, 0.5]], "relaxed_in": "r²SCAN", "starting_structure": "a calculated one from the Materials Cloud three-dimensional crystals database, as copied in the data set Massive Atomic Diversity"}, "values": {"seebeck_coefficient_microvolt_per_K": null}, "ground_state": {"method": "r²SCAN", "program": "dft", "energy_above_hull_meV_per_atom": 7, "magnetic_order": "none"}, "notes_on_the_results": {"notes": ["The fit to HSE06's levels misses by more than our check allows. The interpolation misses further points near the edges by about 15 meV, which is more than our check allows. So the figures are only a guide, and aren't counted as this crystal's values.", "The bands are r²SCAN's, corrected by a fit to HSE06's own levels at 116 k-points. Near the edges the fit misses a point that is left out of it by about 44 meV, on average.", "The bands have an overlap of 0.84 eV, against an overlap of 0.33 eV in r²SCAN with spin–orbit coupling. A narrow gap or an overlap can change much with the method, and these results with it.", "Within 0.3 eV of their top, the valence bands have maxima at a point near k = (0.5, 0.5, 0.45) (6 valleys) and at R (one valley, 0.03 eV lower). Here k is in the reciprocal axes of the conventional cell. Near the conduction band's bottom the fit misses one of HSE06's own levels by 149 meV. Valleys with a barrier of under 15 meV between them count as one.", "If the real crystal has a gap, even HSE06 may leave it too narrow or closed, since the structure was relaxed without one, which can move the bonds that set it.", "The undoped crystal's own electrons and holes change the coefficient by 10 μV/K or more up to 10²¹ per cm³ at 300 K, up to 10²¹ at 600 K and up to 10²¹ at 900 K, and the second set's often at heavier doping and lower temperature too. Those values, of which some even have their sign reversed, hang on the overlap, and on giving electrons and holes the same relaxation time.", "The undoped values hang on the overlap, and the coefficient above all on the assumption that electrons and holes have the same relaxation time.", "The highest power factor is sought among the dopings of 10¹⁷ to 10²¹ per cm³ that give the coefficient the carriers' own sign, and leave the Fermi level within 0.5 eV of the overlap. At 600 and 900 K it is still rising at one of those limits. At 300, 600 and 900 K its coefficient is under 100 μV/K in size, so the carriers' own conduction of heat would leave a poor thermoelectric.", "The remaining notes are on the crystal's structure and ground state.", "The crystal lies 7 meV per atom above another structure of this formula, one from the Materials Project in space group P2_13."]}, "run_times": {"this_property": ["r²SCAN+SOC single point with band energies, 8 runs (2 atoms, 2,916 k-points): from 7 s (bands at 14 k-points) to 15 s (bands at 37 k-points) on 4 vCPUs, summing to 84 s.", "Gaussian-process model of a hybrid's correction to the bands, 5 runs: 2 s each on 4 vCPUs (AMD EPYC), summing to 10 s.", "HSE06+SOC single point with band energies, 4 runs (2 atoms, 500 k-points, light settings): from 1.8 min (bands at 20 k-points) to 3.2 min (bands at 28 k-points) on 16 vCPUs (AMD EPYC), summing to 9.6 min.", "BoltzTraP2, band interpolation and Boltzmann transport (2 atoms, 6 bands, 598 irreducible k-points): 87 s on 4 vCPUs (AMD EPYC).", "BoltzTraP2, band interpolation and search for valleys (2 atoms, 6 bands, 598 irreducible k-points): 87 s on 4 vCPUs (AMD EPYC).", "Together these used 2.8 vCPU-hours."]}}